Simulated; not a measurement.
{"material": "Ir(111) on LaOCl(001) (matlockite structure)", "family": "metal films on oxides and halides", "design": {"metal": "Ir(111)", "substrate": "LaOCl(001)"}, "interface": "Ir(111) on LaOCl(001) (matlockite structure)", "metal_structure": "fcc", "model": "A clean film on a clean face, at 0 K. It is strained to a common cell with at least six of its atoms to a layer, and never to a smaller one or a multiple of that, even where the two lattices match, so it usually meets the face at many different sites. The work of adhesion is the work to part them, or twice the metal's surface energy if that is less. The contact angle follows from it by the Young–Dupré equation.", "method": "r²SCAN+rVV10 with PAW at 450 eV, in the DFT code. The learned potential PET-MAD searched for the face's reconstruction and the film's placing, and DFT relaxed the lowest that it found, with the ceramic's lower half held and the film's outer layers rigid. There is no dipole correction. Each material's crystal and surface energy, and an insulator's band edges, were calculated once beforehand, and aren't among this design's timed runs.", "check_against_measurements": {"summary": "The work of adhesion was compared with published wetting, mostly read at second hand (Harding 1970, Ogino 1973, Li 1992, Gladkikh 2015, and others). Nearly all is of liquid drops, whose works were divided by 0.78, the median ratio of the liquids' measured tensions to the calculated surface energies. On 46 pairs, changes were 0.73 J/m² off, against 0.84 for predicting none, but changes of substrate alone were no better than predicting none, and Fe, Co and Ni on silica came out about 1 J/m² too low. So the least change is supported only for a change of metal. A single contact angle, fitted to all pairs, does better, at 0.60. Pairs that reacted in the laboratory were left out, though some are allowed here, such as Ti on MgO. The angle was not scored, and the height and the barrier are unchecked. Three pairs that were found later, on Y₂O₃ and BaTiO₃, were missed by 0.4 to 0.6 J/m², and leave those figures nearly as they are. Only 16 of the listed crystals were compared, so the rest are unchecked, as are films of Sb, Bi and compounds.", "properties": {"work of adhesion": {"bar": "missed, with an error in a change of 0.73 J/m² where at most 0.45 was allowed, and 73% of signs right where 80% were needed", "least_change_taken_as_resolved": "0.8 J/m²"}}, "failed": {"a work of adhesion's change between two substrates": "an error in a change of 0.68 J/m², against a bar of 0.45 and 0.60 for predicting no change"}}, "known_limit": "The work to part is the strained film's, while the metal's surface energy is the unstrained one. The contact angle, the cap on the work of adhesion and any interface energy therefore mix the two, and may be biased where the strain changes the film's area by over 5%, as it does in this cell. The size of that bias wasn't calculated.", "work_of_adhesion_J_per_m2": 0.6, "work_to_part_J_per_m2": 0.6, "work_to_part_before_sides_relax_J_per_m2": 0.73, "work_to_part_by_PET_MAD_J_per_m2": 0.27, "contact_angle_degrees": 142, "metal_surface_energy_J_per_m2": 2.91, "ceramic_surface_energy_mean_of_both_faces_J_per_m2": 0.38, "first_layer_above_highest_ceramic_atom_angstrom": 2.47, "first_layer_to_nearest_ceramic_atom": {"Ir–Cl": {"least_angstrom": 2.48, "mean_angstrom": 3.04}, "Ir–La": {"least_angstrom": 3.72, "mean_angstrom": 4.08}, "Ir–O": {"least_angstrom": 4.88, "mean_angstrom": 5.1}}, "in_the_top_angstrom_of_a_cell_of_the_bare_face": "1 Cl", "area_angstrom2": 100.9, "film_principal_strains": [0.0481, 0.0085], "angle_as_laid_between_film_shortest_in_plane_bond_and_face_shortest_repeat_degrees": 0.0, "k_mesh": [3, 2, 1], "electron_barrier_with_HSE06_edges_eV": 2.28, "ceramic_HSE06_gap_on_its_mesh_eV": 5.64, "barrier_range_over_the_middle_atoms_eV": 0.21, "barrier_definition": "The bulk's HSE06 conduction edge, lined up on the electrostatic potential at the slab's middle atoms, less the slab's r²SCAN+rVV10 Fermi level. The range is the span of those atoms' line-ups. That span is between single sites of a thin, relaxed slab, and isn't the mean's error. In 173 test designs the innermost atoms alone moved the mean by at most about 0.25 eV.", "bulk_HSE06_and_r2SCAN_edges_seconds_on_16_CPUs": 13, "crystals": ["LaOCl is indexed in P4/nmm, with a = 4.102 Å, c = 6.897 Å, as DFT relaxed it. It started from the Crystallography Open Database's entry 2101549, which PET-MAD relaxed first."], "structure_relaxed_by_PET_MAD": {"cell_angstrom": [[-8.203, 0.0, 0.0], [-4.102, -12.305, 0.0], [0.0, 0.0, 32.012]], "elements": ["Cl", "Cl", "Cl", "Cl", "Cl", "Cl", "La", "La", "La", "La", "La", "La", "O", "O", "O", "O", "O", "O", "O", "O", "O", "O", "O", "O", "La", "La", "La", "La", "La", "La", "Cl", "Cl", "Cl", "Cl", "Cl", "Cl", "Cl", "Cl", "Cl", "Cl", "Cl", "Cl", "La", "La", "La", "La", "La", "La", "O", "O", "O", "O", "O", "O", "O", "O", "O", "O", "O", "O", "La", "La", "La", "La", "La", "La", "Cl", "Cl", "Cl", "Cl", "Cl", "Cl", "Ir", "Ir", "Ir", "Ir", "Ir", "Ir", "Ir", "Ir", "Ir", "Ir", "Ir", "Ir", "Ir", "Ir", "Ir", "Ir", "Ir", "Ir", "Ir", "Ir", "Ir", "Ir", "Ir", "Ir", "Ir", "Ir", "Ir", "Ir", "Ir", "Ir", "Ir", "Ir", "Ir", "Ir", "Ir", "Ir", "Ir", "Ir", "Ir", "Ir", "Ir", "Ir", "Ir", "Ir", "Ir", "Ir", "Ir", "Ir", "Ir", "Ir", "Ir", "Ir", "Ir", "Ir", "Ir", "Ir", "Ir", "Ir", "Ir", "Ir"], "positions_angstrom": [[-6.153, -8.204, 5.5], [-6.153, -4.103, 5.5], [-10.255, -8.204, 5.5], [-2.052, -4.103, 5.5], [-2.052, -0.001, 5.5], [-6.153, -0.001, 5.5], [-8.204, -6.153, 6.896], [-8.204, -2.052, 6.896], [-4.103, -6.153, 6.896], [-4.103, -2.052, 6.896], [-8.204, -10.255, 6.896], [-4.103, -10.255, 6.896], [-8.205, -8.204, 8.108], [-8.205, -4.103, 8.108], [-4.103, -8.204, 8.108], [-4.103, -4.103, 8.108], [-4.103, -0.001, 8.108], [-0.002, -0.001, 8.108], [-6.154, -6.153, 8.108], [-6.154, -2.052, 8.108], [-2.052, -6.153, 8.108], [-2.052, -2.052, 8.108], [-6.154, -10.255, 8.108], [-10.256, -10.255, 8.108], [-6.154, -8.204, 9.319], [-6.154, -4.103, 9.319], [-10.255, -8.204, 9.319], [-2.052, -4.103, 9.319], [-2.052, -0.001, 9.319], [-6.154, -0.001, 9.319], [-8.203, -6.152, 10.651], [-8.203, -2.051, 10.651], [-4.102, -6.152, 10.651], [-4.102, -2.051, 10.651], [-8.203, -10.254, 10.651], [-4.102, -10.254, 10.651], [-6.147, -8.228, 12.475], [-6.148, -4.095, 12.512], [-10.25, -8.195, 12.478], [-2.046, -4.081, 12.526], [-2.046, -0.042, 12.524], [-6.148, -0.037, 12.509], [-8.194, -6.152, 13.822], [-8.201, -2.074, 13.912], [-4.092, -6.15, 13.822], [-4.088, -2.073, 13.912], [-8.19, -10.296, 13.819], [-4.098, -10.296, 13.818], [-8.185, -8.226, 14.972], [-8.208, -4.131, 15.136], [-4.096, -8.226, 14.974], [-4.073, -4.131, 15.136], [-4.069, -0.013, 15.13], [-0.01, -0.014, 15.131], [-6.14, -6.163, 15.018], [-6.142, -2.074, 15.065], [-2.039, -6.14, 15.083], [-2.039, -2.074, 15.199], [-6.14, -10.305, 15.099], [-10.244, -10.288, 14.996], [-6.142, -8.245, 16.218], [-6.143, -4.162, 16.312], [-10.243, -8.206, 16.193], [-2.041, -4.137, 16.37], [-2.042, -0.005, 16.37], [-6.144, 0.013, 16.297], [-8.074, -6.378, 17.55], [-8.017, -2.07, 17.559], [-4.207, -6.384, 17.554], [-4.265, -2.067, 17.557], [-8.364, -10.081, 17.548], [-3.918, -10.08, 17.55], [-15.676, -11.957, 20.02], [-10.242, -11.977, 20.009], [-17.051, -14.414, 19.957], [-13.013, -11.958, 20.019], [-11.64, -14.414, 19.955], [-10.243, -16.868, 20.011], [-14.346, -14.442, 20.03], [-13.001, -16.853, 20.023], [-11.624, -19.294, 19.934], [-15.688, -16.851, 20.023], [-14.344, -19.356, 20.018], [-8.846, -9.534, 19.949], [-17.065, -19.297, 19.937], [-11.642, -9.535, 19.947], [-14.346, -9.526, 20.022], [-15.712, -10.331, 22.177], [-10.244, -10.304, 22.134], [-8.877, -12.796, 22.159], [-12.978, -10.331, 22.177], [-11.61, -12.798, 22.158], [-10.244, -15.196, 22.112], [-14.344, -12.781, 22.172], [-12.969, -15.265, 22.167], [-11.613, -17.702, 22.172], [-15.721, -15.266, 22.168], [-14.345, -17.722, 22.179], [-12.963, -20.211, 22.12], [-17.078, -17.702, 22.172], [-15.726, -20.213, 22.12], [-18.446, -20.101, 22.079], [-7.509, -8.708, 24.298], [-10.243, -8.708, 24.298], [-8.876, -11.168, 24.298], [-12.977, -8.708, 24.298], [-11.61, -11.168, 24.298], [-10.243, -13.629, 24.298], [-14.344, -11.168, 24.298], [-12.977, -13.629, 24.298], [-11.61, -16.09, 24.298], [-15.712, -13.629, 24.298], [-14.344, -16.09, 24.298], [-12.977, -18.551, 24.298], [-17.079, -16.09, 24.298], [-15.712, -18.551, 24.298], [-18.446, -18.551, 24.298], [-15.712, -11.989, 26.512], [-10.243, -11.989, 26.512], [-17.079, -14.45, 26.512], [-12.977, -11.989, 26.512], [-11.61, -14.45, 26.512], [-10.243, -16.911, 26.512], [-14.344, -14.45, 26.512], [-12.977, -16.911, 26.512], [-11.61, -19.372, 26.512], [-15.712, -16.911, 26.512], [-14.344, -19.372, 26.512], [-8.876, -9.528, 26.512], [-17.079, -19.372, 26.512], [-11.61, -9.528, 26.512], [-14.344, -9.528, 26.512]]}, "structure_relaxed_by_DFT": {"cell_angstrom": [[-8.203, 0.0, 0.0], [-4.102, -12.305, 0.0], [0.0, 0.0, 32.012]], "elements": ["Cl", "Cl", "Cl", "Cl", "Cl", "Cl", "La", "La", "La", "La", "La", "La", "O", "O", "O", "O", "O", "O", "O", "O", "O", "O", "O", "O", "La", "La", "La", "La", "La", "La", "Cl", "Cl", "Cl", "Cl", "Cl", "Cl", "Cl", "Cl", "Cl", "Cl", "Cl", "Cl", "La", "La", "La", "La", "La", "La", "O", "O", "O", "O", "O", "O", "O", "O", "O", "O", "O", "O", "La", "La", "La", "La", "La", "La", "Cl", "Cl", "Cl", "Cl", "Cl", "Cl", "Ir", "Ir", "Ir", "Ir", "Ir", "Ir", "Ir", "Ir", "Ir", "Ir", "Ir", "Ir", "Ir", "Ir", "Ir", "Ir", "Ir", "Ir", "Ir", "Ir", "Ir", "Ir", "Ir", "Ir", "Ir", "Ir", "Ir", "Ir", "Ir", "Ir", "Ir", "Ir", "Ir", "Ir", "Ir", "Ir", "Ir", "Ir", "Ir", "Ir", "Ir", "Ir", "Ir", "Ir", "Ir", "Ir", "Ir", "Ir", "Ir", "Ir", "Ir", "Ir", "Ir", "Ir", "Ir", "Ir", "Ir", "Ir", "Ir", "Ir"], "positions_angstrom": [[-6.153, -8.204, 5.5], [-6.153, -4.103, 5.5], [-10.255, -8.204, 5.5], [-2.052, -4.103, 5.5], [-2.052, -0.001, 5.5], [-6.153, -0.001, 5.5], [-8.204, -6.153, 6.896], [-8.204, -2.052, 6.896], [-4.103, -6.153, 6.896], [-4.103, -2.052, 6.896], [-8.204, -10.255, 6.896], [-4.103, -10.255, 6.896], [-8.205, -8.204, 8.108], [-8.205, -4.103, 8.108], [-4.103, -8.204, 8.108], [-4.103, -4.103, 8.108], [-4.103, -0.001, 8.108], [-0.002, -0.001, 8.108], [-6.154, -6.153, 8.108], [-6.154, -2.052, 8.108], [-2.052, -6.153, 8.108], [-2.052, -2.052, 8.108], [-6.154, -10.255, 8.108], [-10.256, -10.255, 8.108], [-6.154, -8.204, 9.319], [-6.154, -4.103, 9.319], [-10.255, -8.204, 9.319], [-2.052, -4.103, 9.319], [-2.052, -0.001, 9.319], [-6.154, -0.001, 9.319], [-8.203, -6.152, 10.651], [-8.203, -2.051, 10.651], [-4.102, -6.152, 10.651], [-4.102, -2.051, 10.651], [-8.203, -10.254, 10.651], [-4.102, -10.254, 10.651], [-6.15, -8.224, 12.461], [-6.15, -4.09, 12.496], [-10.252, -8.195, 12.46], [-2.048, -4.081, 12.511], [-2.048, -0.035, 12.511], [-6.15, -0.026, 12.495], [-8.199, -6.148, 13.794], [-8.198, -2.062, 13.878], [-4.097, -6.148, 13.794], [-4.098, -2.062, 13.878], [-8.198, -10.283, 13.795], [-4.098, -10.283, 13.795], [-8.198, -8.215, 14.938], [-8.212, -4.124, 15.096], [-4.098, -8.216, 14.938], [-4.084, -4.124, 15.096], [-4.084, -0.005, 15.096], [-0.009, -0.005, 15.097], [-6.148, -6.155, 14.979], [-6.148, -2.063, 15.03], [-2.046, -6.137, 15.056], [-2.046, -2.064, 15.153], [-6.148, -10.295, 15.059], [-10.25, -10.276, 14.975], [-6.147, -8.226, 16.188], [-6.147, -4.148, 16.291], [-10.249, -8.207, 16.188], [-2.046, -4.134, 16.321], [-2.047, 0.004, 16.325], [-6.147, 0.021, 16.291], [-8.066, -6.369, 17.502], [-8.025, -2.069, 17.516], [-4.227, -6.366, 17.5], [-4.267, -2.069, 17.513], [-8.33, -10.069, 17.491], [-3.96, -10.068, 17.496], [-15.685, -11.962, 20.008], [-10.24, -11.96, 20.0], [-17.047, -14.409, 19.949], [-13.0, -11.96, 20.01], [-11.633, -14.407, 19.949], [-10.241, -16.851, 20.005], [-14.342, -14.403, 20.028], [-12.995, -16.851, 20.012], [-11.625, -19.289, 19.94], [-15.688, -16.854, 20.01], [-14.343, -19.318, 20.014], [-8.845, -9.528, 19.945], [-17.058, -19.289, 19.943], [-11.63, -9.528, 19.945], [-14.342, -9.498, 20.017], [-15.714, -10.324, 22.142], [-10.244, -10.307, 22.1], [-8.88, -12.804, 22.13], [-12.977, -10.323, 22.144], [-11.609, -12.806, 22.127], [-10.246, -15.211, 22.091], [-14.347, -12.784, 22.146], [-12.976, -15.25, 22.146], [-11.61, -17.711, 22.132], [-15.718, -15.251, 22.143], [-14.345, -17.708, 22.15], [-12.98, -20.198, 22.108], [-17.08, -17.709, 22.135], [-15.715, -20.199, 22.105], [-18.45, -20.124, 22.069], [-7.507, -8.71, 24.266], [-10.242, -8.71, 24.266], [-8.874, -11.17, 24.266], [-12.976, -8.71, 24.266], [-11.609, -11.17, 24.266], [-10.242, -13.631, 24.266], [-14.343, -11.17, 24.266], [-12.976, -13.631, 24.266], [-11.609, -16.092, 24.266], [-15.71, -13.631, 24.266], [-14.343, -16.092, 24.266], [-12.976, -18.553, 24.266], [-17.077, -16.092, 24.266], [-15.71, -18.553, 24.266], [-18.444, -18.553, 24.266], [-15.71, -11.991, 26.48], [-10.241, -11.991, 26.48], [-17.077, -14.452, 26.48], [-12.976, -11.991, 26.48], [-11.609, -14.452, 26.48], [-10.241, -16.913, 26.48], [-14.343, -14.452, 26.48], [-12.976, -16.913, 26.48], [-11.609, -19.374, 26.48], [-15.71, -16.913, 26.48], [-14.343, -19.374, 26.48], [-8.874, -9.53, 26.48], [-17.077, -19.374, 26.48], [-11.609, -9.53, 26.48], [-14.343, -9.53, 26.48]]}, "run_times": ["search of a film's placings with PET-MAD (132 atoms): 73 s on 16 vCPUs (AMD EPYC).", "r²SCAN+rVV10 relaxation of a slab, 5 runs (60 to 132 atoms): 24 to 211 s each on 16 vCPUs (AMD EPYC, Intel Xeon).", "r²SCAN+rVV10 levels of a slab (132 atoms): 82 s on 16 vCPUs (AMD EPYC)."]}